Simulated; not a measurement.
{"material": "amorphous SiO₂/largely crystalline HfO₂ with an oxide layer of Tb", "family": "dipole layers between amorphous silica and largely crystalline hafnia", "design": {"dopant": "Tb", "codopant": null, "share": 50}, "added_cations_1e14_per_cm2": {"Tb": 7.26}, "method": "Learned potentials made this structure. NEP89 quenched the two films, and PET-MAD relaxed them, and then, with every mass set to 25 u, melted the middle of the stack at 5000 K, held it at 3200 K for 4.5 ps, cooled it to 1400 K in 9 ps and then to 100 K, and relaxed it. r²SCAN in our DFT code at 500 eV (PAW, Γ point, dipole correction) then relaxed it for up to 12 steps, towards 0.12 eV/Å. Atoms tagged 0 stayed where the potentials put them, and those tagged 2 moved as one body. The undoped stacks' and crystalline oxides' values were calculated beforehand in our DFT code, with the same PAW files. A threshold shift is the vacuum step of a blank, which is the same stack with a layer of HfO₂, less this stack's. The learned potential is poor for open 4f shells, so it melted Y in place of Tb, and only the DFT relaxation tells the two apart. There Tb is trivalent, with its 4f electrons held in the core, so their levels are left out of the gap.", "check_against_measurements": "This method missed its check: for six elements, differences between mean shifts were 0.32 V off, where 0.25 was allowed and predicting no change gives 0.44. That supports a large change's direction, and not its size. The other quantities are unchecked. No measured shift was compared for Tb.", "limits": "There is no silicon channel, gate metal or fixed charge, and the layer was put at the interface by hand. The potentials have no explicit long-range electrostatics. PET-MAD's energies favour large dipoles more than r²SCAN's do, so it probably exaggerates differences between layers. The slab's free faces can set its gap. The melt's height is fixed by an assumed volume for each oxide, which the added thickness mostly repeats.", "note": "This is one small glass. Its step scatters from glass to glass by 0.6 to 1.2 V, depending on the layer, so only the mean of many is a prediction. A state's shares are as our DFT code divides it among the atoms, and another division would give other shares.", "caution": "Some of these results are doubtful; see the notes after them.", "zero_of_the_shifts": "The blank only adds HfO₂ to HfO₂, which should shift nothing, yet its vacuum step lies 0.26 ± 0.05 V from that of the stack with no layer, for an unknown cause. So the zero of these shifts is unsure by about that much, and those from the blank were mostly more negative than the measured ones.", "threshold_shift_of_all_cells_V": {"mean": -0.387, "standard_error": 0.08, "cells": 128, "mean_from_the_stack_with_no_layer": -0.123}, "r2SCAN": {"vacuum_step_hafnia_less_silica_eV": -0.434, "slab_gap_eV": 4.328, "highest_filled_state_shares": {"O": 0.95, "Si": 0.03, "Hf": 0.0, "Tb": 0.02}, "lowest_empty_state_shares": {"O": 0.61, "Si": 0.36, "Hf": 0.0, "Tb": 0.03}, "threshold_shift_V": -0.832, "largest_force_left_eV_per_angstrom": 0.082, "dopants": {"Tb": {"effective_coordination_number": 5.19, "oxygen_bond_angstrom": 2.273, "share_of_its_oxygens_on_Si": 0.72, "share_of_its_oxygens_on_Hf": 0.31}}, "Si_O_Si_bridges": 37, "oxygens_on_one_Si": 22, "O_O_bonds": 0}, "structure_from_the_learned_potentials": {"cell_angstrom": [10.5, 10.5, 29.0], "elements": "O O Si O O O O O O Si Si O Si Si Si O O O Si O O O Si O O O Si Si O O Si O O O Si O Si O O Si O O O O O Si O Si O Si Si O O Si Si Si O O O O O Si O O O O Si Si O O O O Hf O O Hf Hf O O Hf O O O Hf O O O O O O O O O Hf O O O Hf Hf O O Hf O Hf O O Hf O Hf O Hf O O O Hf O Hf Hf O O O O O Hf Hf O Hf Hf Hf Hf O O O O O O Hf O O O O Hf O O Tb O Tb O O O O O O O Tb O Tb O Tb O Tb Tb Tb O", "tags": "01111011100000101111101111100001011011100010001001100011011011101101010121122121111122211211222211222111122221212111122222112112111111221122222211111111111111111111", "positions_angstrom": [[4.499, 5.243, 8.023], [2.72, 6.292, 9.807], [5.191, 4.789, 15.173], [4.699, 4.89, 10.7], [9.199, 4.689, 16.586], [5.368, 9.921, 7.853], [5.279, 3.503, 16.186], [8.073, 1.96, 11.23], [7.504, 6.99, 10.718], [0.792, 3.009, 8.673], [7.914, 2.068, 6.399], [8.447, 5.785, 8.532], [2.76, 0.124, 5.659], [0.438, 2.083, 5.888], [8.906, 6.644, 9.855], [2.792, 8.955, 5.245], [0.57, 6.261, 15.483], [9.489, 8.164, 9.482], [7.403, 6.888, 15.883], [0.45, 1.215, 14.655], [8.821, 9.517, 11.846], [0.823, 3.657, 5.504], [3.724, 9.299, 11.236], [9.991, 2.932, 9.608], [5.693, 1.271, 9.786], [9.621, 0.348, 9.775], [4.228, 6.055, 9.492], [3.788, 9.513, 8.046], [1.086, 4.467, 7.954], [6.609, 2.054, 5.394], [2.963, 7.455, 6.076], [2.796, 8.208, 11.897], [4.731, 3.863, 5.769], [0.283, 7.779, 13.418], [6.369, 8.108, 10.372], [4.02, 1.155, 5.24], [3.978, 1.438, 12.914], [8.037, 0.418, 14.022], [2.152, 2.715, 9.497], [8.201, 5.135, 7.075], [9.337, 1.757, 5.646], [6.716, 5.608, 6.506], [4.178, 2.736, 11.839], [8.079, 3.522, 7.103], [2.84, 0.066, 7.278], [6.01, 0.874, 8.268], [7.251, 9.404, 9.834], [5.057, 2.26, 5.926], [9.622, 5.495, 6.305], [10.056, 6.513, 14.109], [9.557, 1.764, 10.682], [3.342, 8.028, 7.553], [1.396, 0.926, 5.198], [5.08, 5.308, 6.494], [0.24, 4.917, 16.322], [0.4, 2.014, 16.029], [7.493, 1.018, 7.589], [2.617, 4.759, 12.461], [2.924, 1.948, 14.017], [1.676, 6.366, 6.093], [5.39, 8.911, 11.458], [4.163, 4.354, 12.244], [10.066, 5.952, 10.651], [4.261, 6.503, 5.695], [3.488, 9.566, 9.637], [9.427, 2.016, 16.677], [0.707, 5.04, 6.442], [8.898, 9.48, 10.223], [0.707, 1.94, 7.47], [5.297, 7.28, 9.462], [5.08, 1.998, 7.539], [0.123, 1.738, 11.91], [9.131, 4.686, 22.263], [5.596, 10.094, 20.126], [3.703, 7.56, 17.775], [3.879, 2.1, 23.368], [7.379, 2.1, 23.37], [7.178, 4.711, 18.239], [5.628, 6.049, 23.743], [2.125, 8.947, 18.403], [2.139, 10.135, 20.149], [5.559, 0.125, 16.532], [9.19, 7.474, 19.671], [9.339, 8.711, 17.856], [0.375, 8.823, 21.987], [9.132, 3.244, 23.792], [3.879, 8.822, 21.984], [2.245, 2.115, 20.044], [7.39, 2.108, 18.153], [3.883, 6.1, 21.784], [5.147, 4.483, 13.509], [0.374, 10.073, 18.276], [7.374, 8.821, 21.985], [9.124, 9.935, 22.27], [7.377, 6.102, 21.784], [9.125, 0.8, 23.742], [1.996, 4.865, 20.126], [0.464, 6.293, 19.58], [5.627, 9.938, 22.273], [7.384, 3.572, 21.976], [2.128, 3.242, 23.786], [0.469, 0.939, 19.74], [5.619, 2.165, 19.881], [5.503, 3.56, 18.334], [9.19, 4.892, 19.898], [0.38, 6.103, 21.783], [5.632, 4.688, 22.261], [5.628, 0.804, 23.749], [0.376, 7.345, 23.373], [6.271, 8.07, 16.029], [3.878, 7.346, 23.373], [3.83, 10.105, 18.253], [9.123, 8.49, 23.797], [5.598, 4.986, 20.134], [8.857, 3.517, 18.15], [2.195, 7.418, 19.848], [7.485, 6.249, 19.523], [0.378, 2.099, 23.367], [2.127, 6.046, 23.739], [3.882, 3.57, 21.974], [2.128, 0.8, 23.74], [0.375, 0.852, 21.783], [5.35, 1.013, 13.574], [7.195, 0.722, 19.675], [7.374, 7.346, 23.374], [3.89, 5.715, 15.374], [2.177, 3.436, 18.58], [2.127, 9.934, 22.268], [5.517, 8.927, 17.699], [3.997, 6.328, 19.567], [0.774, 3.602, 15.5], [0.008, 2.735, 19.027], [7.461, 9.741, 18.194], [9.1, 0.136, 20.15], [3.885, 0.852, 21.785], [2.127, 8.489, 23.795], [3.945, 0.978, 19.728], [3.86, 2.239, 18.053], [7.375, 0.852, 21.786], [0.38, 3.572, 21.972], [5.624, 8.493, 23.802], [2.131, 4.686, 22.261], [9.128, 6.048, 23.741], [5.63, 3.246, 23.788], [2.61, 7.281, 15.817], [3.475, 0.259, 11.916], [4.19, 2.866, 9.568], [5.805, 7.41, 19.224], [9.23, 9.463, 16.028], [6.586, 5.571, 15.468], [8.105, 7.034, 17.387], [2.461, 9.388, 16.224], [0.61, 7.565, 17.855], [10.364, 5.157, 13.303], [3.567, 0.893, 16.126], [8.601, 6.955, 14.726], [9.896, 9.916, 13.806], [0.964, 4.984, 17.778], [1.018, 3.14, 13.227], [1.628, 1.857, 17.078], [7.653, 0.586, 16.092], [1.408, 6.524, 11.563], [6.944, 0.45, 12.147], [3.812, 4.761, 18.307]]}, "structure_after_r2SCAN": {"cell_angstrom": [10.5, 10.5, 29.0], "elements": "O O Si O O O O O O Si Si O Si Si Si O O O Si O O O Si O O O Si Si O O Si O O O Si O Si O O Si O O O O O Si O Si O Si Si O O Si Si Si O O O O O Si O O O O Si Si O O O O Hf O O Hf Hf O O Hf O O O Hf O O O O O O O O O Hf O O O Hf Hf O O Hf O Hf O O Hf O Hf O Hf O O O Hf O Hf Hf O O O O O Hf Hf O Hf Hf Hf Hf O O O O O O Hf O O O O Hf O O Tb O Tb O O O O O O O Tb O Tb O Tb O Tb Tb Tb O", "tags": "01111011100000101111101111100001011011100010001001100011011011101101010121122121111122211211222211222111122221212111122222112112111111221122222211111111111111111111", "positions_angstrom": [[4.499, 5.243, 8.023], [2.796, 6.44, 9.746], [5.352, 5.048, 14.932], [4.782, 4.991, 10.587], [9.395, 5.036, 16.257], [5.368, 9.921, 7.853], [5.48, 3.755, 15.91], [7.994, 2.031, 11.014], [7.579, 7.091, 10.66], [0.792, 3.009, 8.673], [7.914, 2.068, 6.399], [8.447, 5.785, 8.532], [2.76, 0.124, 5.659], [0.438, 2.083, 5.888], [8.961, 6.716, 9.774], [2.792, 8.955, 5.245], [0.743, 6.597, 15.153], [9.5, 8.231, 9.337], [7.518, 7.209, 15.587], [0.512, 1.528, 14.401], [8.718, 9.635, 11.642], [0.823, 3.657, 5.504], [3.82, 9.349, 11.219], [9.989, 2.999, 9.592], [5.652, 1.288, 9.77], [9.589, 0.416, 9.582], [4.287, 6.14, 9.432], [3.788, 9.513, 8.046], [1.086, 4.467, 7.954], [6.609, 2.054, 5.394], [2.963, 7.455, 6.076], [3.0, 8.267, 12.031], [4.731, 3.863, 5.769], [0.34, 8.049, 13.075], [6.435, 8.172, 10.254], [4.02, 1.155, 5.24], [3.989, 1.582, 12.764], [8.108, 0.734, 13.742], [2.134, 2.728, 9.537], [8.201, 5.135, 7.075], [9.337, 1.757, 5.646], [6.716, 5.608, 6.506], [4.352, 2.838, 11.705], [8.079, 3.522, 7.103], [2.84, 0.066, 7.278], [6.01, 0.874, 8.268], [7.248, 9.438, 9.58], [5.057, 2.26, 5.926], [9.622, 5.495, 6.305], [10.148, 6.809, 13.84], [9.489, 1.771, 10.557], [3.342, 8.028, 7.553], [1.396, 0.926, 5.198], [5.08, 5.308, 6.494], [0.438, 5.239, 15.986], [0.586, 2.332, 15.766], [7.493, 1.018, 7.589], [2.703, 4.827, 12.285], [2.892, 2.208, 13.734], [1.676, 6.366, 6.093], [5.489, 8.988, 11.355], [4.263, 4.462, 12.112], [10.171, 6.046, 10.502], [4.261, 6.503, 5.695], [3.477, 9.519, 9.633], [9.621, 2.37, 16.417], [0.707, 5.04, 6.442], [8.862, 9.552, 10.03], [0.707, 1.94, 7.47], [5.376, 7.338, 9.35], [5.08, 1.998, 7.539], [0.012, 1.631, 11.82], [9.32, 5.01, 21.897], [5.782, 10.398, 19.744], [3.875, 7.873, 17.394], [4.068, 2.423, 23.002], [7.568, 2.424, 23.004], [7.367, 5.041, 17.906], [5.817, 6.372, 23.378], [2.298, 9.262, 18.02], [2.315, 10.454, 19.773], [5.803, 0.482, 16.344], [9.382, 7.798, 19.327], [9.527, 9.028, 17.509], [0.564, 9.146, 21.621], [9.321, 3.568, 23.426], [4.068, 9.146, 21.618], [2.433, 2.437, 19.71], [7.593, 2.453, 17.867], [4.072, 6.424, 21.419], [5.306, 4.663, 13.298], [0.548, 10.396, 17.899], [7.562, 9.144, 21.62], [9.312, 10.258, 21.904], [7.566, 6.426, 21.419], [9.313, 1.124, 23.377], [2.205, 5.208, 19.768], [0.654, 6.626, 19.225], [5.816, 10.262, 21.907], [7.572, 3.896, 21.611], [2.317, 3.565, 23.42], [0.657, 1.264, 19.374], [5.801, 2.466, 19.575], [5.712, 3.867, 18.06], [9.376, 5.228, 19.552], [0.568, 6.426, 21.418], [5.82, 5.012, 21.896], [5.816, 1.127, 23.383], [0.565, 7.669, 23.007], [6.403, 8.401, 15.695], [4.066, 7.67, 23.007], [3.995, 10.411, 17.898], [9.312, 8.814, 23.432], [5.777, 5.299, 19.78], [9.055, 3.874, 17.839], [2.377, 7.753, 19.485], [7.669, 6.588, 19.172], [0.566, 2.422, 23.001], [2.316, 6.37, 23.374], [4.07, 3.894, 21.609], [2.316, 1.123, 23.374], [0.564, 1.175, 21.418], [5.252, 1.112, 13.605], [7.39, 1.03, 19.326], [7.562, 7.67, 23.008], [4.038, 5.955, 15.09], [2.38, 3.757, 18.252], [2.316, 10.257, 21.902], [5.691, 9.245, 17.403], [4.16, 6.64, 19.2], [0.961, 3.903, 15.189], [0.202, 3.078, 18.722], [7.681, 10.041, 17.876], [9.299, 0.449, 19.795], [4.074, 1.175, 21.42], [2.316, 8.813, 23.43], [4.123, 1.287, 19.371], [4.059, 2.56, 17.74], [7.563, 1.176, 21.421], [0.568, 3.895, 21.607], [5.813, 8.817, 23.436], [2.32, 5.009, 21.896], [9.316, 6.372, 23.376], [5.819, 3.57, 23.422], [2.82, 7.645, 15.354], [3.574, 0.363, 11.778], [4.201, 2.968, 9.46], [5.97, 7.723, 18.898], [9.395, 9.772, 15.686], [6.724, 5.874, 15.185], [8.238, 7.36, 17.073], [2.675, 9.737, 15.846], [0.78, 7.874, 17.497], [10.463, 5.419, 13.08], [3.826, 1.224, 15.809], [8.707, 7.262, 14.432], [9.995, 10.253, 13.448], [1.164, 5.3, 17.435], [0.996, 3.297, 12.94], [1.821, 2.158, 16.786], [7.865, 0.936, 15.84], [1.488, 6.65, 11.483], [6.863, 0.56, 12.028], [4.013, 5.072, 17.964]]}, "notes_on_the_results": {"known_limit": "Where our DFT code holds a lanthanide's 4f shell in the core, it uses pslibrary's PAW files with an added f projector. That projector was set by agreement with VASP, so a repeat in VASP isn't wholly independent. "}, "run_times": ["melt and quench of 2 cells with the learned potential PET-MAD, 64 runs (164 atoms): 2,140 to 5,360 s each on 4 vCPUs (AMD EPYC, Intel Xeon).", "r²SCAN relaxation in our DFT code, 128 runs (164 atoms): 125 to 1,209 s each on 16 vCPUs (AMD EPYC, Intel Xeon).", "HSE06 single point in our DFT code, 4 runs (164 atoms): 485 to 1,834 s each on 16 vCPUs (AMD EPYC, Intel Xeon)."]}